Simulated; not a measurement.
{"formula": "Fe2IrPt9", "space_group": "P4/mmm", "property": "relaxed structure and formation energy", "method": {"name": "r²SCAN", "program": "our DFT code", "known_error": "On magnetic metals in our tests, it missed measured formation enthalpies by 0.08 eV per atom and volumes by 2% on average. Its competing phases and elements may have used any of our builds. Put on one zero, their energies agreed within 0.13 meV per atom in nine of ten, but about one magnetic run in fifty ended in another state."}, "notes": ["A learned potential took the relaxation's first steps, and DFT finished it. No distortion of lower symmetry was looked for, except any that an order of spins or orbitals brings, so the crystal may be unstable against one.", "The values with spin–orbit coupling rest on a further run, with no atom moved and the spins started along c. All the others leave it out. In our tests on six compounds, our DFT code and VASP differed by 0.01 eV per atom on average in the coupling's effect on the formation energy.", "The hull is built from a list of measured and predicted phases of these elements, in the same method. Most of those were relaxed by a learned potential and then loosely by DFT, which in a few left the potential's cell as it was.", "In our tests the cohesive energies of 22 transition metals missed by 0.4 eV per atom on average, and a compound carries its elements' errors in proportion.", "The states at the Fermi level are averaged over about 0.1 eV.", "A label such as Pt1 counts that element's sites, in the structure's order.", "The formation energy is relative to ferromagnetic bcc Fe, fcc Ir and fcc Pt.", "Our list of phases has no other structure of this formula, so none was compared.", "r²SCAN puts the magnetic metals Cr, Fe and Co too low in energy beside many of their compounds, so one that has been made can seem unstable, most of all where that element is among its competing phases. In our tests, the formation energies of CoSb, Co₂P, Zr₂Co, HfCo₂, FeGe, FeSi and Cr₃Si lay about 0.1 to 0.2 eV per atom above measured ones, but those of Pt's alloys with Cr or Fe (CrPt₃, FePt, FePt₃ and Fe₃Pt) lay about as far below.", "r²SCAN can give a metal moments that are too large, or that the real one lacks, and can choose the wrong order."], "values": {"formation_energy_eV_per_atom": -0.163, "energy_above_hull_meV_per_atom": 56, "cohesive_energy_eV_per_atom": 5.79, "band_gap_eV": 0.0, "states_at_fermi_level_per_eV_per_atom": 0.91, "unenhanced_sommerfeld_coefficient_mJ_per_K2_per_mol_of_atoms": 2.14, "density_g_per_cm3": 19.29, "volume_Å3_per_atom": 14.78, "magnetic_order": "antiferromagnetic", "kind_of_order_is_decided_in_this_method": true, "net_moment_μB_per_formula_unit": 0.0, "formation_energy_with_spin_orbit_eV_per_atom": -0.152, "band_gap_with_spin_orbit_eV": 0.0, "states_at_fermi_level_with_spin_orbit_per_eV_per_atom": 0.94, "dimensions_of_bonding": 3, "is_polar": false, "nearest_neighbours_Å": {"Fe–Pt": 2.72, "Pt–Pt": 2.73, "Ir–Pt": 2.76}, "neighbours": {"Fe": "12 Pt (4 at 2.72 and 8 at 2.76 Å) [cuboctahedron]", "Ir": "12 Pt (4 at 2.76 and 8 at 2.78 Å) [cuboctahedron]", "Pt1": "4 Ir at 2.76 Å and 8 Pt at 2.78 Å [cuboctahedron]", "Pt2": "8 Pt (4 at 2.73 and 4 at 2.76 Å) and 4 Fe at 2.76 Å [cuboctahedron]", "Pt3": "8 Pt (4 at 2.73 and 4 at 2.74 Å) and 4 Fe at 2.76 Å [cuboctahedron]", "Pt4": "2 Fe at 2.72 Å, 8 Pt (2 at 2.74, 4 at 2.76 and 2 at 2.78 Å) and 2 Ir at 2.78 Å [cuboctahedron]"}, "shortest_distances_of_other_pairs_Å": {"Fe–Ir": 3.88, "Fe–Fe": 3.9, "Ir–Ir": 3.9}, "lowest_mixture_of_other_formulas": [{"formula": "FePt5", "space_group": "Cmmm", "share_of_atoms": 0.75, "formation_energy_eV_per_atom": -0.225, "structure_is_from": "OQMD"}, {"formula": "FePt3", "space_group": "Pm-3m", "share_of_atoms": 0.167, "formation_energy_eV_per_atom": -0.297, "structure_is_from": "the Materials Project"}, {"formula": "Ir", "share_of_atoms": 0.083}], "energy_above_that_mixture_meV_per_atom": 56}, "structure": {"cell": {"a": 3.897, "c": 11.673}, "sites": [["Fe", "2g", 0, 0, 0.3326], ["Ir", "1a", 0, 0, 0], ["Pt", "1c", 0.5, 0.5, 0], ["Pt", "2e", 0, 0.5, 0.5], ["Pt", "2h", 0.5, 0.5, 0.3357], ["Pt", "4i", 0, 0.5, 0.1702]], "relaxed_in": "r²SCAN", "before_relaxation": {"source": "a calculated one from the Alexandria database", "space_group": "P4/mmm", "cell": {"a": 3.928, "c": 11.772}, "sites": [["Fe", "2g", 0, 0, 0.3322], ["Ir", "1a", 0, 0, 0], ["Pt", "1c", 0.5, 0.5, 0], ["Pt", "2e", 0, 0.5, 0.5], ["Pt", "2h", 0.5, 0.5, 0.336], ["Pt", "4i", 0, 0.5, 0.1708]]}}, "run_times": {"relaxation_and_ground_state": ["The learned potential PET-OMat, first guess at the structure, which DFT may not use (12 atoms): 7 s on 4 vCPUs (AMD EPYC).", "Our DFT code, r²SCAN single point (12 atoms, 50 k-points, spin-polarised): 59 s on 4 vCPUs (Intel Xeon).", "Our DFT code, r²SCAN relaxation, 2 runs (spin-polarised, 5 steps): 16 s (12 atoms, 200 k-points) and 30 s (24 atoms, 120 k-points) on 16 vCPUs.", "Our DFT code, r²SCAN single point, 7 runs (12 atoms, light settings): from 15 s (243 k-points) to 45 s (243 k-points, spin-polarised) on 4 vCPUs (Intel Xeon), summing to 3.3 min.", "Our DFT code, r²SCAN single point, 15 runs (spin-polarised): from 12 s (24 atoms, 128 k-points, light settings) to 74 s (48 atoms, 64 k-points, light settings) on 16 vCPUs, summing to 6.8 min.", "Our DFT code, r²SCAN single point with band energies (24 atoms, 400 k-points, bands at 113 k-points, spin-polarised): 68 s on 16 vCPUs (AMD EPYC).", "Our DFT code, r²SCAN single point with density of states (24 atoms, 60 k-points, 480-point k-mesh for the density of states, spin-polarised): 30 s on 16 vCPUs (AMD EPYC).", "Our DFT code, r²SCAN+SOC single point with density of states (24 atoms, 60 k-points, 480-point k-mesh for the density of states): 6.3 min on 16 vCPUs (Intel Xeon).", "Together these used 4.4 vCPU-hours."]}}